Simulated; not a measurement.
{"formula": "Ba3CaIr2O9", "space_group": "C2/c", "property": "surface energy and work function", "of": {"face": "(0 0 1)", "termination": "half a plane of BaO3, with Ir at 1.23 Å, BaO3 at 2.34 Å, Ca at 3.62 Å, BaO3 at 4.90 Å, Ir at 6.01 Å, BaO3 at 7.26 Å and Ir at 8.52 Å beneath it as cut"}, "method": {"name": "r²SCAN on a slab", "program": "dft", "known_error": "In our r²SCAN tests on four faces of Fe and Ni, work functions were 0.25 to 1.0 eV too low, and Fe's mean surface energy matched measurement; other magnets' are untested."}, "notes": ["The slab was started in the crystal's magnetic order, and no other was tried at the face.", "The surface stress is rough: in our test on one face of a metal, it went from 0.8 to 1.9 N/m with the mesh and the thickness.", "The moments are sizes, for each element's outermost atoms, however deep those lie. Each is within a sphere whose radius is about 0.4 of its atom's shortest bond, so a change in that bond at the face changes the value by that alone.", "The cut leaves half of one plane on each side, and a face that ends in a whole plane can have very different values.", "The cut breaks 26.6 Ba–O (2.91 to 3.06 Å), 10.0 Ir–O (2.03 Å) and 3.3 Ir–Ir (2.51 Å) bonds per nm², for the two new faces together.", "The slab is bare and stoichiometric. A learned potential (PET-OMat) chose its cut and starting positions, from which r²SCAN relaxed it. A reconstruction may have been missed, and no other thickness was tried.", "The values leave out spin–orbit coupling.", "The remaining notes are on the crystal's structure and ground state.", "The crystal's structure is within 0.1 Å of space group P6_3/mmc.", "Without a U, r²SCAN can turn an insulating oxide or halide with moments into a metal.", "The magnetic orders were compared without spin–orbit coupling, which is strong on Ir, and can change which is lowest.", "r²SCAN can give a metal moments that are too large, or that the real one lacks, and can choose the wrong order."], "caution": "Some of these results are doubtful; see the notes after them.", "values": {"surface_energy_J_per_m2": 1.1, "work_function_eV": 3.94, "tensile_surface_stress_averaged_over_directions_N_per_m": -0.9, "outer_atoms_move_out_from_slab_middle_A": {"O": {"least": -0.5, "greatest": 0.3}, "Ba": 0.21}, "moment_within_spheres_of_topmost_atoms_μB": {"Ir": 0.9}, "their_moment_within_spheres_in_the_crystal_μB": {"Ir": 0.34}}, "structure": {"cell": {"a": 5.895, "b": 10.217, "c": 14.572, "beta": 90.3}, "sites": [["Ba", "4e", 0, -0.0001, 0.25], ["Ba", "8f", 0.001, 0.3333, 0.5863], ["Ca", "4a", 0, 0, 0], ["Ir", "8f", 0.0022, 0.3332, 0.1638], ["O", "4e", 0, 0.4886, 0.25], ["O", "8f", 0.0041, 0.1795, 0.0882], ["O", "8f", 0.2268, 0.4103, 0.4131], ["O", "8f", 0.2334, 0.2554, 0.2515], ["O", "8f", 0.2354, 0.4104, 0.09]], "relaxed_in": "r²SCAN", "starting_structure": "a calculated one from the Materials Project", "slab": {"atoms": 60, "thickness_A": 14.6, "surface_cell": {"a": 5.9, "b": 10.21, "gamma": 90.0}}}, "ground_state": {"method": "r²SCAN", "program": "dft", "energy_above_hull_meV_per_atom": 8, "magnetic_order": "antiferromagnetic"}, "notes_on_the_results": {"notes": ["Those differ slightly, which adds to the error of any difference between the runs, and can by itself fail a check.", "Relaxing moves O atoms by up to 1.0 Å, so the values are of a face that has rearranged, and may no longer end as it was cut.", "Another cut of this face gives 1.1 J/m², as the mean of its two sides.", "Another cut of this face, which the learned potential puts about as low or lower, wasn't calculated to the end or failed a check.", "The remaining notes are on the crystal's structure and ground state.", "Another structure of this formula, one from the Materials Project in space group P-3m1, lies 5 meV per atom below the crystal.", "In its magnetic order, a distortion strains the crystal by up to 0.5% and shifts atoms by up to 0.06 Å, which is averaged out in the structure that is given.", "Spin–orbit coupling takes the ground state's density of states at the Fermi level from 0.22 to 0.52 per eV per atom. So large a change may come from a sharp peak, and is then unreliable.", "By the formula's charges, its Ir has four 5d electrons, and in an octahedron spin–orbit coupling usually leaves such an ion with no moment (J = 0). So the real crystal may well have no moments on Ir, and no order of them. In our tests K₂OsBr₆ and Ba₂YIrO₆ kept their moments even with the coupling, though both are really non-magnetic (Warzanowski et al., doi:10.1103/PhysRevB.108.125120, 2023; and Hammerath et al., arXiv:1707.06027, 2017)."]}, "run_times": {"this_property": ["The learned potential PET-OMat, first guess at the structure, which DFT may not use (60 atoms): 11 s on 4 vCPUs (AMD EPYC).", "The learned potential PET-OMat, screening and relaxations of candidate slabs, 7 runs: from 9 s (at most 96 atoms) to 6.4 min (at most 164 atoms, 4 faces) on 16 vCPUs, summing to 21 min.", "r²SCAN relaxation in a fixed cell, 3 runs (spin-polarised, cell with vacuum): from 6.4 min (60 atoms, 28 k-points, 9 steps) to 14 min (60 atoms, 28 k-points, 12 steps) on 16 vCPUs (AMD EPYC), summing to 31 min.", "r²SCAN relaxation in a fixed cell (120 atoms, 12 k-points, spin-polarised, cell with vacuum, 6 steps): 8.7 min on 32 vCPUs (AMD EPYC).", "r²SCAN single point, 8 runs (spin-polarised): from 5.5 min (60 atoms, 264 k-points) to 15 min (120 atoms, 20 k-points, cell with vacuum) on 16 vCPUs (AMD EPYC), summing to 60 min.", "r²SCAN single point with band energies, 2 runs (120 atoms, bands at 14 k-points, spin-polarised, cell with vacuum): 13 min (24 k-points) and 21 min (20 k-points) on 16 vCPUs (AMD EPYC).", "r²SCAN relaxation in a fixed cell, with its SCF unconverged (60 atoms, 28 k-points, spin-polarised, cell with vacuum): 22 min on 16 vCPUs (AMD EPYC).", "r²SCAN relaxation in a fixed cell (60 atoms, 28 k-points, spin-polarised, cell with vacuum, 14 steps): 3.9 h on 32 vCPUs (Intel Xeon).", "Together these used 174 vCPU-hours.", "These runs were for 5 cuts of its faces together."]}}